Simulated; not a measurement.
{"formula": "CoNi5", "space_group": "P4/mmm", "property": "electric field gradients and quadrupole couplings", "method": {"name": "r²SCAN", "program": "our DFT code", "known_error": "In our tests on 74 crystals, none a known magnet or with a U, 83 quadrupole couplings lay typically 10% from the measured ones, but small ones can be far off, and in four salts with nearly degenerate d orbitals Fe's Mössbauer splittings were mostly 1.6 to 3 times too large."}, "notes": ["The gradients are for atoms at rest. Vzz is the tensor's principal value of largest size. A coupling is the size of eQVzz/h, for the isotope's tabulated quadrupole moment Q (Stone, IAEA, INDC(NDS)-0833, 2021). A site's number counts its element's sites in the structure's order.", "The gradients are those of the magnetic state, whose order, uneven filling of the orbitals or slight distortion can give a site a gradient or an asymmetry that the structure's symmetry forbids. Where it makes a site's atoms differ, the largest is given. An NQR line leaves out the hyperfine field of that order, which would split it.", "The remaining notes are on the crystal's structure and ground state.", "r²SCAN puts the magnetic metals Cr, Fe and Co too low in energy beside many of their compounds, so one that has been made can seem unstable, most of all where that element is among its competing phases.", "r²SCAN can give a metal moments that are too large, or that the real one lacks, and can choose the wrong order."], "caution": "Some of these results are doubtful; see the notes after them.", "structure": {"cell": {"a": 2.45, "c": 10.532}, "sites": [["Co", "1a", 0, 0, 0], ["Ni", "1d", 0.5, 0.5, 0.5], ["Ni", "2g", 0, 0, 0.3349], ["Ni", "2h", 0.5, 0.5, 0.1672]], "relaxed_in": "r²SCAN", "starting_structure": "a calculated one from the Alexandria database"}, "values": {"sites": {"Co": {"Vzz_1e21_V_per_m2": -1.34, "asymmetry": 0.0, "Vzz_axis": "along c", "isotope": "59Co", "quadrupole_coupling_size_MHz": 13.6, "highest_NQR_line_MHz": 2.92}, "Ni1": {"Vzz_1e21_V_per_m2": 0.92, "asymmetry": 0.0, "isotope": "61Ni", "quadrupole_coupling_size_MHz": 3.61, "highest_NQR_line_MHz": 1.8}, "Ni2": {"Vzz_1e21_V_per_m2": 0.22, "asymmetry": 0.0, "isotope": "61Ni", "quadrupole_coupling_size_MHz": 0.856, "highest_NQR_line_MHz": 0.428}, "Ni3": {"Vzz_1e21_V_per_m2": -1.07, "asymmetry": 0.0, "isotope": "61Ni", "quadrupole_coupling_size_MHz": 4.21, "highest_NQR_line_MHz": 2.1}}}, "ground_state": {"method": "r²SCAN", "program": "our DFT code", "energy_above_hull_meV_per_atom": 7, "magnetic_order": "ferromagnetic"}, "notes_on_the_results": {"notes": ["By Löwdin's projections, Co's d orbitals hold 7.73 electrons, and dxy + dx²−y² − (dxz + dyz)/2 − dz² is −0.04, with z along the axis of Vzz. These counts move charge from anions to cations, so they compare only between sites with like neighbours, and to about 0.03 electron. A positive imbalance makes Vzz more positive, but uneven p orbitals, which aren't counted, often outweigh it.", "The gradient at Ni1, Ni2 and Ni3 is less sure than the known error says. In our repeats of gradients over 0.3 × 10²¹ V/m² that passed our other checks, our DFT code's and VASP's sizes differed by over a quarter at 17 of 48 sites of Ni and 12 of 44 of Ir, against 4% of all others.", "At Ni1, Ni2 and Ni3, a coarser mesh of k-points may change the gradient by up to a quarter, or by 0.04 × 10²¹ V/m² where it is small."]}, "run_times": {"this_property": ["Our DFT code, r²SCAN single point with electric field gradients, 2 runs (6 atoms, spin-polarised): 26 s (2,888 k-points) and 55 s (6,250 k-points) on 16 vCPUs (AMD EPYC).", "Our DFT code, r²SCAN single point (6 atoms, 1,568 k-points, spin-polarised): 34 s on 4 vCPUs (AMD EPYC).", "Together these used 24 vCPU-minutes."]}}